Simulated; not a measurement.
{"series": "Ions by the loss of X from CClI2X, in the gas", "what_changes": "the ligand X", "about": "These values are gathered from the members' own records, and the series may have further members that aren't given here. A pair of members is compared in the methods that have both. The methods disagree on it if two put it in opposite orders, each by more than any stated margin, and it's otherwise too close to tell if one is within that margin. Signs are counted likewise. A percentage is null where the mean size is within the margin. Agreement between methods doesn't show that they're right.", "quantities": [{"quantity": "the threshold at 0 K of dissociative attachment, with the electron on what is lost, in eV", "methods_and_checks": ["A threshold is the least energy that an electron has to bring for the parts at rest, with no barrier or resonance calculated, and a negative one means that the step gives out energy. Single points in PySCF, in a triple-zeta basis with diffuse functions (quadruple zeta for CCSD(T)), on ωB97X-D3(BJ) structures, with a shared spin–orbit shift and, unless the value is vertical, zero-point energy. A member may never have been made. Each ion has the lowest form that any start reached. Other isomers weren't searched for, and may lie lower. Thresholds of attachment aren't checked against measurements."], "members": [{"member": "e⁻ + CHClI2 → CClI2 + H⁻ (X = H)", "ωB97M-V": 3.14, "PBE0-D3(BJ)": 3.12, "r²SCAN-D4": 2.96, "B2GP-PLYP-D3(BJ)": 3.3, "CCSD(T)": 3.16}, {"member": "e⁻ + CFClI2 → CClI2 + F⁻ (X = F)", "ωB97M-V": 1.03, "PBE0-D3(BJ)": 0.94, "r²SCAN-D4": 0.91, "B2GP-PLYP-D3(BJ)": 0.86, "CCSD(T)": 0.94}, {"member": "e⁻ + CClBrI2 → CClI2 + Br⁻ (X = Br)", "ωB97M-V": -1.07, "PBE0-D3(BJ)": -1.16, "r²SCAN-D4": -1.31, "B2GP-PLYP-D3(BJ)": -1.03, "CCSD(T)": -1.07}], "agreement": {"margin": 0.05, "all methods": {"on_each_member's_sign": {"agree": 3, "disagree": 0}, "on_each_pair's_order": {"agree": 3, "disagree": 0}}, "PBE0-D3(BJ) against ωB97M-V": {"on_each_member's_sign": {"agree": 3, "disagree": 0}, "on_each_pair's_order": {"agree": 3, "disagree": 0}, "mean_difference": -0.0667, "mean_absolute_difference_as_percent_of_the_mean_size": 3.8, "mean_absolute_difference_in_changes_between_members_as_percent_of_their_mean_size": 1.7}, "r²SCAN-D4 against ωB97M-V": {"on_each_member's_sign": {"agree": 3, "disagree": 0}, "on_each_pair's_order": {"agree": 3, "disagree": 0}, "mean_difference": -0.18, "mean_absolute_difference_as_percent_of_the_mean_size": 10.3, "mean_absolute_difference_in_changes_between_members_as_percent_of_their_mean_size": 2.9}, "B2GP-PLYP-D3(BJ) against ωB97M-V": {"on_each_member's_sign": {"agree": 3, "disagree": 0}, "on_each_pair's_order": {"agree": 3, "disagree": 0}, "mean_difference": 0.01, "mean_absolute_difference_as_percent_of_the_mean_size": 7.1, "mean_absolute_difference_in_changes_between_members_as_percent_of_their_mean_size": 7.8}, "CCSD(T) against ωB97M-V": {"on_each_member's_sign": {"agree": 3, "disagree": 0}, "on_each_pair's_order": {"agree": 3, "disagree": 0}, "mean_difference": -0.0233, "mean_absolute_difference_as_percent_of_the_mean_size": 2.1, "mean_absolute_difference_in_changes_between_members_as_percent_of_their_mean_size": 2.6}}}, {"quantity": "the threshold at 0 K of dissociative ionisation, in eV", "methods_and_checks": ["A threshold is the least energy that an electron has to bring for the parts at rest, with no barrier or resonance calculated, and a negative one means that the step gives out energy. Single points in PySCF, in a triple-zeta basis with diffuse functions (quadruple zeta for CCSD(T)), on ωB97X-D3(BJ) structures, with a shared spin–orbit shift and, unless the value is vertical, zero-point energy. A member may never have been made. Each ion has the lowest form that any start reached. Other isomers weren't searched for, and may lie lower. The check that follows covers only the members that are marked as within it. On 16 measured thresholds of dissociative ionisation (of halomethanes, three hydrides and three carbonyls), ωB97M-V is off by a mean of 0.25 eV (2.1%), which passes the limit of 3% that was set beforehand, as do its trends."], "members": [{"member": "e⁻ + CHClI2 → CClI2⁺ + H + 2 e⁻ (X = H)", "note": "It's within the check.", "ωB97M-V": 11.54, "PBE0-D3(BJ)": 11.34, "r²SCAN-D4": 11.23, "B2GP-PLYP-D3(BJ)": 11.33, "CCSD(T)": 11.5}, {"member": "e⁻ + CFClI2 → CClI2⁺ + F + 2 e⁻ (X = F)", "note": "It's within the check.", "ωB97M-V": 12.01, "PBE0-D3(BJ)": 11.81, "r²SCAN-D4": 11.79, "B2GP-PLYP-D3(BJ)": 11.74, "CCSD(T)": 11.89}, {"member": "e⁻ + CClBrI2 → CClI2⁺ + Br + 2 e⁻ (X = Br)", "note": "It's within the check.", "ωB97M-V": 9.8, "PBE0-D3(BJ)": 9.75, "r²SCAN-D4": 9.61, "B2GP-PLYP-D3(BJ)": 9.73, "CCSD(T)": 9.8}], "agreement": {"margin": 0.05, "all methods": {"on_each_member's_sign": {"agree": 3, "disagree": 0}, "on_each_pair's_order": {"agree": 3, "disagree": 0}}, "PBE0-D3(BJ) against ωB97M-V": {"on_each_member's_sign": {"agree": 3, "disagree": 0}, "on_each_pair's_order": {"agree": 3, "disagree": 0}, "mean_difference": -0.15, "mean_absolute_difference_as_percent_of_the_mean_size": 1.3, "mean_absolute_difference_in_changes_between_members_as_percent_of_their_mean_size": 6.8}, "r²SCAN-D4 against ωB97M-V": {"on_each_member's_sign": {"agree": 3, "disagree": 0}, "on_each_pair's_order": {"agree": 3, "disagree": 0}, "mean_difference": -0.24, "mean_absolute_difference_as_percent_of_the_mean_size": 2.2, "mean_absolute_difference_in_changes_between_members_as_percent_of_their_mean_size": 5.4}, "B2GP-PLYP-D3(BJ) against ωB97M-V": {"on_each_member's_sign": {"agree": 3, "disagree": 0}, "on_each_pair's_order": {"agree": 3, "disagree": 0}, "mean_difference": -0.183, "mean_absolute_difference_as_percent_of_the_mean_size": 1.6, "mean_absolute_difference_in_changes_between_members_as_percent_of_their_mean_size": 9.0}, "CCSD(T) against ωB97M-V": {"on_each_member's_sign": {"agree": 3, "disagree": 0}, "on_each_pair's_order": {"agree": 3, "disagree": 0}, "mean_difference": -0.0533, "mean_absolute_difference_as_percent_of_the_mean_size": 0.5, "mean_absolute_difference_in_changes_between_members_as_percent_of_their_mean_size": 5.4}}}, {"quantity": "the threshold at 0 K of dissociative attachment, with the electron on what remains, in eV", "methods_and_checks": ["A threshold is the least energy that an electron has to bring for the parts at rest, with no barrier or resonance calculated, and a negative one means that the step gives out energy. Single points in PySCF, in a triple-zeta basis with diffuse functions (quadruple zeta for CCSD(T)), on ωB97X-D3(BJ) structures, with a shared spin–orbit shift and, unless the value is vertical, zero-point energy. A member may never have been made. Each ion has the lowest form that any start reached. Other isomers weren't searched for, and may lie lower. Thresholds of attachment aren't checked against measurements."], "members": [{"member": "e⁻ + CHClI2 → CClI2⁻ + H (X = H)", "ωB97M-V": 1.63, "PBE0-D3(BJ)": 1.52, "r²SCAN-D4": 1.36, "B2GP-PLYP-D3(BJ)": 1.55, "CCSD(T)": 1.52}, {"member": "e⁻ + CFClI2 → CClI2⁻ + F (X = F)", "ωB97M-V": 2.1, "PBE0-D3(BJ)": 1.98, "r²SCAN-D4": 1.92, "B2GP-PLYP-D3(BJ)": 1.96, "CCSD(T)": 1.92}, {"member": "e⁻ + CClBrI2 → CClI2⁻ + Br (X = Br)", "ωB97M-V": -0.11, "PBE0-D3(BJ)": -0.08, "r²SCAN-D4": -0.26, "B2GP-PLYP-D3(BJ)": -0.05, "CCSD(T)": -0.18}], "agreement": {"margin": 0.05, "all methods": {"on_each_member's_sign": {"agree": 2, "disagree": 0, "too_close_to_tell": 1}, "on_each_pair's_order": {"agree": 3, "disagree": 0}}, "PBE0-D3(BJ) against ωB97M-V": {"on_each_member's_sign": {"agree": 3, "disagree": 0}, "on_each_pair's_order": {"agree": 3, "disagree": 0}, "mean_difference": -0.0667, "mean_absolute_difference_as_percent_of_the_mean_size": 6.8, "mean_absolute_difference_in_changes_between_members_as_percent_of_their_mean_size": 6.8}, "r²SCAN-D4 against ωB97M-V": {"on_each_member's_sign": {"agree": 3, "disagree": 0}, "on_each_pair's_order": {"agree": 3, "disagree": 0}, "mean_difference": -0.2, "mean_absolute_difference_as_percent_of_the_mean_size": 15.6, "mean_absolute_difference_in_changes_between_members_as_percent_of_their_mean_size": 5.4}, "B2GP-PLYP-D3(BJ) against ωB97M-V": {"on_each_member's_sign": {"agree": 2, "disagree": 0, "too_close_to_tell": 1}, "on_each_pair's_order": {"agree": 3, "disagree": 0}, "mean_difference": -0.0533, "mean_absolute_difference_as_percent_of_the_mean_size": 7.3, "mean_absolute_difference_in_changes_between_members_as_percent_of_their_mean_size": 9.0}, "CCSD(T) against ωB97M-V": {"on_each_member's_sign": {"agree": 3, "disagree": 0}, "on_each_pair's_order": {"agree": 3, "disagree": 0}, "mean_difference": -0.12, "mean_absolute_difference_as_percent_of_the_mean_size": 9.4, "mean_absolute_difference_in_changes_between_members_as_percent_of_their_mean_size": 5.0}}}]}